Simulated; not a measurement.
{"formula": "Mg2Al2Se5", "space_group": "P-3m1", "property": "point defect", "of": {"defect": "Al on Mg's site"}, "method": {"name": "HSE06 supercell at one k-point, with the atoms held where r²SCAN+rVV10 left them after a search in PBEsol, and corrected for its size", "program": "VASP 6.6.1, with our DFT code for the band gap and the permittivities, and pydefect 0.10.1 for the correction"}, "notes": ["Charges from +1 to −1 were calculated, in a supercell of 63 atoms whose images lie 10.2 Å apart. There, at one mean-value k-point, away from Γ, VASP relaxed ten defect structures with PBEsol, and then, with r²SCAN+rVV10, the best at each charge that the defect held. A relaxation stops, often at its first step in the second functional, once it is predicted to gain under 4 meV more in the first or 8 meV in the second, and that gain is counted. One that runs out of steps may have up to 50 meV left. The size correction (after Kumagai and Oba) uses a static permittivity of 7.3 to 10.5 by axis.", "Only the nearest neighbours are listed, so longer bonds may be left out.", "The remaining notes are on the crystal's structure and ground state.", "The gap in r²SCAN+rVV10 is typically 20 to 30% too narrow, by our tests."], "caution": "Some of these results are doubtful; see the notes after them.", "structure": {"cell": {"a": 3.873, "c": 16.034}, "sites": [["Mg", "2d", "1/3", "2/3", 0.099], ["Al", "2d", "1/3", "2/3", 0.67], ["Se", "1a", 0, 0, 0], ["Se", "2d", "1/3", "2/3", 0.3956], ["Se", "2d", "1/3", "2/3", 0.8126]], "relaxed_in": "r²SCAN+rVV10", "starting_structure": "a calculated one from the Materials Project"}, "values": {"host_band_gap_eV": 2.13, "stable_charges": [1, 0], "further_charges_may_be_stable": true, "transition_levels": [{"charges": "+1/0", "above_valence_band_eV": null, "below_conduction_band_eV": null}]}, "ground_state": {"method": "r²SCAN+rVV10", "program": "our DFT code", "energy_above_hull_meV_per_atom": 17, "magnetic_order": "none"}, "notes_on_the_results": {"notes": ["VASP then ran HSE06 on two of the defect's structures and on the perfect cell, with the atoms held. Those are the states that were stable in r²SCAN or might become so, and the hybrid hasn't tested any other charge. The valence-band top is the perfect cell's highest level, moved by r²SCAN's step from its k-point to the true top, and the gap of 2.1 eV is HSE06's by our DFT code.", "As the Fermi level rises through the gap, the defect's charge goes from +1 to 0. (+1/0) isn't settled: at a charge of 0, the search for a trapped electron found only one that has at most a quarter of its orbital on any one atom, and whose depth this method can't give. It isn't known whether the defect can turn negative.", "Counting from the valence-band top, the study from r²SCAN+rVV10's energies, in the same gap, has (+1/0) not settled.", "At a charge of +1, it has 6 Se at 2.55 to 2.61 Å, where Mg had 6 Se at 2.65 to 2.74 Å.", "In HSE06 some of the charge is in a band at a charge of 0, so that state is left out.", "At a charge of −1 the extra electrons spread widely from each of the search's usual starting structures that settled in PBEsol, whose conduction band lies too low. So four distorted starting structures were relaxed again at a k-point where that band lies 0.25 eV higher. None gave a settled structure with those electrons localised in the gap. A DX centre isn't ruled out.", "These further numbers aren't settled. A state at a charge of 0 isn't counted, since some of the charge is in a band. If it is counted, then by HSE06's own states, at +1 and 0, (+1/0) lies 0.20 eV inside the conduction band. The energy of an electron in a wide orbital depends on the cell. At its one k-point, the perfect crystal's lowest empty level lies 0.44 eV above the conduction-band bottom, and the electron gains up to 0.09 eV by exchange with itself."], "on_the_method": {"known_error": "This sort of defect wasn't checked systematically, but donors' levels deeper than 0.1 eV were 0.3 eV from measured ones on average, and anion vacancies' 0.5 eV."}}, "run_times": {"this_property": ["Our DFT code, r²SCAN single point, 2 runs (9 atoms): 9 s (72 k-points) and 9 s (225 k-points) on 4 vCPUs (AMD EPYC).", "Our DFT code, r²SCAN single point with band energies, 2 runs (9 atoms, 72 k-points): 9 s (bands at 3 k-points) and 12 s (bands at 55 k-points) on 4 vCPUs (AMD EPYC).", "Our DFT code, HSE06 single point with band energies (9 atoms, 72 k-points, bands at 1 k-point): 37 s on 16 vCPUs (AMD EPYC).", "Our DFT code, r²SCAN single point with band energies (9 atoms, 144 k-points, bands at 4 k-points): 7 s on 4 vCPUs (AMD EPYC).", "Our DFT code, r²SCAN DFPT Γ-point phonons, permittivity and Born charges with their ground state (9 atoms, 98 k-points, 300-point k-mesh for the density and further k-points of its own for the field's response): 44 s on 16 vCPUs (AMD EPYC).", "pydefect, finite-size charge corrections, 14 runs: 3 to 6 s each on 4 vCPUs (AMD EPYC), summing to 58 s.", "Its runs, timed or not, include those on the perfect crystal, and the semilocal search for the defect's structures."]}}